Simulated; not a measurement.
{"formula": "NiAl", "space_group": "Pm-3m", "property": "surface energy and work function", "of": {"face": "(1 1 1)", "termination": "half a plane of Ni, with Al at 0.83 Å beneath it as cut"}, "method": {"name": "r²SCAN on a slab", "program": "dft", "known_error": "In our r²SCAN tests, work functions were 0.2 eV too low on average and up to 0.7 (37 faces of 16 crystals), and five elements' mean surface energies within 21% of measurement; compounds' are untested."}, "notes": ["The slab has no spin, so any moment that Ni would take up at the face is left out.", "The surface stress is rough: in our test on one face of a metal, it went from 0.8 to 1.9 N/m with the mesh and the thickness.", "The cut leaves half of one plane on each side, and a face that ends in a whole plane can have very different values. The measurements needn't be of this ending.", "The cut breaks 42.3 Ni–Al (2.48 Å), 21.1 Al–Al (2.86 Å) and 21.1 Ni–Ni (2.86 Å) bonds per nm², for the two new faces together.", "The slab is bare and stoichiometric. A learned potential (PET-OMat) chose its cut and starting positions, from which r²SCAN relaxed it. A reconstruction may have been missed, and no other thickness was tried."], "caution": "The crystal's structure or ground state is in some doubt; see the notes after the results.", "values": {"surface_energy_J_per_m2": 2.12, "work_function_eV": 4.49, "tensile_surface_stress_averaged_over_directions_N_per_m": 2.7, "outer_atoms_move_out_from_slab_middle_A": {"Ni": -0.32}}, "measured": ["The measured work function is 4.81 eV, of the clean (110) face, by photoemission, on a single crystal (Hanbicki et al., arXiv:cond-mat/0205623, 2002).", "A measured value depends on the face, and on how clean and flat the surface was.", "Measured on NiAl (Pm-3m): work function 4.8 eV (single crystal, (110) face).", "Measured on NiAl (CsCl structure (B2), Pm-3m): work function 4.81 eV ((110) face, photoemission low-energy cutoff)."], "structure": {"cell": {"a": 2.863}, "sites": [["Ni", "1a", 0, 0, 0], ["Al", "1b", 0.5, 0.5, 0.5]], "relaxed_in": "r²SCAN", "starting_structure": "a measured one from the Crystallography Open Database", "slab": {"atoms": 36, "thickness_A": 14.9, "surface_cell": {"a": 4.05, "b": 7.01, "gamma": 90.0}}}, "ground_state": {"method": "r²SCAN", "program": "dft", "energy_above_hull_meV_per_atom": 0, "magnetic_order": "none"}, "notes_on_the_results": {"notes": ["Another cut of this face gives 2.25 J/m², as the mean of its two sides.", "The remaining notes are on the crystal's structure and ground state.", "Learned potentials relaxed some other structures of this formula and put them higher, and DFT didn't calculate them, so one may still be lower."]}, "run_times": {"this_property": ["The learned potential PET-OMat, screening and relaxations of candidate slabs, 3 runs (at most 112 atoms): from 18 s (1 face) to 41 s (7 faces) on 16 vCPUs (AMD EPYC), summing to 90 s.", "r²SCAN relaxation in a fixed cell, 5 runs (cell with vacuum, 4 steps): from 41 s (20 atoms, 91 k-points) to 2.4 min (16 atoms, 117 k-points) on 16 vCPUs (Intel Xeon), summing to 9.4 min.", "r²SCAN relaxation in a fixed cell (10 atoms, 169 k-points, cell with vacuum, 4 steps): 2.7 min on 4 vCPUs (Intel Xeon).", "r²SCAN single point, 5 runs (cell with vacuum): from 21 s (20 atoms, 190 k-points) to 2.5 min (36 atoms, 112 k-points) on 16 vCPUs (Intel Xeon), summing to 5.3 min.", "r²SCAN single point, 6 runs: from 14 s (2 atoms, 8,303 k-points) to 62 s (2 atoms, 8,778 k-points) on 4 vCPUs (Intel Xeon), summing to 4.0 min.", "Together these used 4.8 vCPU-hours.", "These runs were for 6 cuts of its faces together."]}}